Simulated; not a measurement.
{"film": "amorphous Ga–Zn oxide (Ga:Zn = 1:1)", "defect": "one added H", "series": "Added H atoms in amorphous Ga–Zn oxide (Ga:Zn = 1:1), from site to site", "method": "Plane-wave PAW DFT in our DFT code, at the one k-point (¼, ¼, ¼) and at the film's own fixed lattice. r²SCAN found the structures, with the middle of a smooth cutoff at 330 eV in the searches and then at 540 eV. HSE06, DD-PBE0 and HISS are single points at those structures, at 510 eV. DD-PBE0 has 1/ε∞ = 0.306 of exact exchange, by the film's calculated ε∞, and HISS is a double range-separated hybrid. An even number of electrons was relaxed without spin, and then tested for a lower magnetic state in r²SCAN, but in the hybrids only at saddles with a narrow gap. \"HSE06, relaxed\" is no single point, but has each structure converged again in HSE06. At each charge DFT relaxed starting structures about the site, and for a full shell that stayed there a learned potential proposed more. The lowest form at the site was taken, which needn't be the lowest in the cell. Where hops were searched, it then settled, step by step, into any lower minimum that it reaches with its electrons kept, either over less than 0.2 eV or, if that minimum is no hop away, by a way no higher than its lowest hop. Values are for the settled form unless they say otherwise. H was searched throughout one sphere, of radius 3.5 Å about an O, so its forms lie at different places. At +1 it's a hydroxyl. At −1 it was searched as H⁻ on metal, and separately as a hydroxyl beside two electrons that metals trap within 4.2 Å of the H, and a level takes the lower of those in each method unless it says otherwise. That second search mostly began by drawing two metals together as the O between them made way. It had no learned potential, hops or settling, so how fast its form arises is unknown, and charge 0 wasn't started from it. A formation energy has the Fermi level at the conduction edge, counts O from ½O₂ and H from ½H₂ at rest, and has Kumagai and Oba's correction for a charge's images. A level (q/q′) is the Fermi level at which those charges tie. Levels are counted from the same method's conduction edge in the perfect cell, with its atoms at rest, so a negative one is in the gap and a positive one in the band. That edge is at Γ, from a 2×2×2 mesh. Electrons that spread over more than a quarter of the atoms are the band's, and give no value. Atoms' shares and charges, lengths and harmonic wavenumbers are r²SCAN's. A free energy adds the ideal gas and three modes for each atom that comes or goes, and no other change in the film's vibrations or edges. To see whether the glass itself had relaxed, each full shell's form was undone, with any missing O put back in the best of up to 25 holes. A form one hop away wasn't, and may include such a gain. It's the end of one of the lowest few hops, and others may end lower. In, Ga and Zn count as bonded to O within 2.65, 2.35 and 2.5 Å, and to H within 2.45, 2.2 and 2.25. A bond to O is broken or made if it passes that by 0.15 Å on both sides. Coordinates are in Å from the O, the vacant site, the H or the middle of two H.", "film's_making": "The film is modelled by 8 cubic, periodic and stoichiometric cells of 162 atoms, with no surface and no hydrogen of their own. A learned potential cooled each from a melt, at 10 K/ps from 1,900 to 700 K, at no pressure. r²SCAN relaxed the cells to zero pressure, though a cube keeps a shear stress of about 1 GPa, and aged them: it put a vacancy (neutral, and +2) or a proton at each O, or a hydride beside each metal atom, relaxed, undid that and relaxed again, and kept any form that was over 0.04 eV lower with no O–O or metal–metal bond. A wider search can still find lower ones. A sputtered or ALD film isn't made so, and its structure may differ.", "known_errors": "At 34 sites r²SCAN's search was repeated with twice the effort and another seed. Of their 60 forms, 49 kept their energy within 0.05 eV. Seven came out lower, by up to 0.4 eV (about 30% of r²SCAN's gap), and four higher, by up to 0.75. Forms in five compositions were relaxed again in cells eight times as large, in r²SCAN at the lower cutoff and with no new search. Some bare vacancies then gave their electrons to the band, and fell by 0.4 to 1.5 eV (30% of r²SCAN's gap or more), so the small cell can hold forms that a film wouldn't. They were all three neutral ones whose filled level lay within 0.3 eV of the conduction edge, three of 13 from there to 0.7, and seven of nine at +1 within 0.6, but none of 13 deeper forms. With electrons kept at the defect, 39 levels moved by 0.05 eV (root mean square; 4% of that gap), and 81 formation energies by 0.06, but 20 others, in which more than five atoms move over 0.5 Å, by 0.18 (15%). At the same structures, 16 r²SCAN levels differed in VASP by 0.04 eV, and 40 formation energies by 0.07 (root mean squares; 3 and 5% of the gap). From each method's conduction edge, 29 levels lay on average 0.57 eV higher in r²SCAN than in the RPA with G₀W₀'s edge, and 0.40 higher in HSE06 (19 and 14% of G₀W₀'s gap). DD-PBE0's and HISS's differed from the RPA's by 2 and 5% of it (root mean squares), though their gaps are 17% wider. Those tests were made before the hydroxyl was searched at −1. With about twice the starts its energy stayed within 0.05 eV at 17 of 24 sites, fell at six, by up to 0.3 eV (about 25% of r²SCAN's gap), and rose at one, by 0.4. A site then also starts from the whole cell's other minima, which lowered about one in eight, by a median of 0.3 eV and up to 1.2. Others may be missed by as much. In cells eight times as large, 20 forms with two electrons trapped beside one H were relaxed again too. Five of the nine whose filled level lay over r²SCAN's conduction edge or within 0.3 eV of it gave them to the band, but none of 11 deeper ones. With their electrons kept, their levels moved by 0.05 eV (root mean square; 3% of r²SCAN's gap). With the hydroxyl, 13 r²SCAN levels differed in VASP by 0.02 eV (2% of the gap), and 11 lay on average 0.57 eV over the RPA's, HSE06's 0.36 over, DD-PBE0's 0.04 under and HISS's 0.06 over (19, 12, 1 and 2% of G₀W₀'s gap). The correction for images puts its whole charge at the H, which by a model of two point charges lowers its level by about 0.02 eV.", "lab_check": "We found no measured thermodynamic level or formation energy of this defect in an amorphous film, so those and their trends with composition are unchecked. r²SCAN and HSE06 make H a shallow donor in crystalline ZnO, In₂O₃ and β-Ga₂O₃, as H or muonium is observed to be, while DD-PBE0 and HISS put its (+1/−1) level 0.3 eV under β-Ga₂O₃'s conduction edge. In dense amorphous InGaZnO₄ each method makes the lowest H⁺ stabler than the lowest H⁻ up to the conduction edge, in all eight cells, and in HSE06 no neutral atom was stable at any of 58 sites, as measured carriers and muons imply. A hydroxyl beside two trapped electrons, which was searched after that check, is stabler than the cell's lowest H⁺ at the edge in one of them in DD-PBE0 and HISS, and in none in r²SCAN or HSE06. With no bar set, H⁻'s filled level there (at the 50 or so sites where it stood out from the valence band) was on average 27% shallower in HSE06 than a measured state that grows with H but may be OH's, and 3 to 6% deeper in HISS and DD-PBE0. Five of hydrogen's harmonic wavenumbers in crystalline ZnO and In₂O₃ were 5.3% from measured ones in r²SCAN (root mean square, with the stretches' anharmonicity taken out), which just misses our bar of 5%. HSE06's gap of amorphous InGaZnO₄ is 21% under measured ones, and DD-PBE0's and HISS's are 8 to 9% over.", "cell": {"atoms": "Ga36 Zn36 O90", "side_Å": 12.69, "film's_density_g/cm³": 5.17}, "site": "cell 7, site 150, an O that was chosen at random, apart from its cell's others", "cell's_gap_eV": {"r²SCAN": 1.85, "HSE06": 3.09, "DD-PBE0": 4.35, "HISS": 3.98, "HSE06, relaxed": 3.12}, "calculated_static_permittivity_in_the_correction": 10.8, "charges": [{"charge": "+1", "starting_structures": "55, of which 20 went to another place or bonding", "hydrogen_is": "a hydroxyl", "hydrogen": [{"nearest_O_Å": 0.981, "next_O_Å": 1.77, "between_those_O_Å": 2.67, "nearest_O's_metals": "Ga at 1.88 Å (4 O), Zn at 1.94 Å (4 O)", "Bader_charge_e": 0.61}], "from_the_chosen_site_Å": 3.17, "film's_change": {"furthest_move": "Zn by 0.52 Å", "move_over_0.5_Å": "1 Zn", "bonds_broken": "1 Zn–O"}, "atoms_within_3.5_Å_xyz": "H 0.00 0.00 0.00; O -0.14 -0.74 0.63; O 0.35 1.71 -0.32; Zn 2.13 0.89 -0.01; Zn -1.23 1.84 0.66; Ga -1.12 -2.13 -0.18; Zn 0.95 -0.79 2.23; O -0.82 -1.59 -1.95; O 2.21 -0.47 -1.67; Ga 0.91 -1.52 -2.48; O -2.86 0.79 0.96; O 2.71 -0.01 1.60; Ga 0.15 2.76 -1.88; O -2.91 -1.90 -0.02", "H's_wavenumbers_cm⁻¹": [3360, 1112, 818], "formation_energy_eV": {"r²SCAN": 0.01, "HSE06": 0.23, "DD-PBE0": 0.72, "HISS": 0.52, "HSE06, relaxed": 0.25}, "of_which_the_images'_correction_in_r²SCAN_eV": 0.15, "to_add_for_a_free_energy_eV": {"for its H, against 0.05 bar of H₂": {"100 °C": 0.45}}}, {"charge": "0", "searched_without": "any start from the hydroxyl beside trapped electrons, which with one electron may be a form too, and the lowest", "starting_structures": "2, of which 2 gave electrons to the conduction band", "no_form": "r²SCAN found none here, and the hybrids weren't tried."}, {"charge": "−1", "searched_as": "H⁻ on metal", "starting_structures": "45, of which 1 went to another place or bonding and 1 gave electrons to the conduction band", "hydrogen_is": "H on metal", "hydrogen": [{"nearest_O_Å": 2.511, "its_metals": "Zn at 1.68 Å (4 O), Ga at 1.80 Å (5 O)", "Bader_charge_e": -0.46}], "from_the_chosen_site_Å": 2.67, "film's_change": {"furthest_move": "Zn by 0.38 Å"}, "atoms_within_3.5_Å_xyz": "H 0.00 0.00 0.00; Zn 0.05 -0.25 -1.66; Ga -0.18 1.75 0.37; O -1.12 1.86 -1.26; O 0.79 1.25 2.05; O 1.40 -1.88 1.30; O 1.60 2.15 -0.26; O -1.90 -0.86 -1.73; O -2.06 1.63 1.31; O 0.96 -2.15 -2.00; Zn 1.97 -2.42 -0.43; Zn -2.77 0.85 -1.31; Ga 2.44 1.62 1.26; O 1.41 0.38 -2.88; Zn -2.03 -2.61 -0.85", "H's_wavenumbers_cm⁻¹": [1431, 1138, 689], "highest_filled_Kohn–Sham_level_with_over_8%_on_H,_where_near_or_over_the_valence_edge_eV": {"r²SCAN": -1.38, "HSE06": -2.39, "DD-PBE0": -3.6, "HISS": -3.18, "HSE06, relaxed": -2.42}, "formation_energy_eV": {"r²SCAN": 0.77, "HSE06": 0.58, "DD-PBE0": 0.05, "HISS": 0.23, "HSE06, relaxed": 0.56}, "of_which_the_images'_correction_in_r²SCAN_eV": 0.15, "to_add_for_a_free_energy_eV": {"for its H, against 0.05 bar of H₂": {"100 °C": 0.32, "250 °C": 0.44}}}, {"charge": "−1", "searched_as": "a hydroxyl beside two trapped electrons", "starting_structures": "85, of which 5 gave electrons to the conduction band, 14 went to another place or bonding and 3 trapped their charge elsewhere in the film", "hydrogen_is": "a hydroxyl", "hydrogen": [{"nearest_O_Å": 0.984, "next_O_Å": 1.69, "between_those_O_Å": 2.64, "nearest_O's_metals": "Ga at 1.93 Å (5 O), Zn at 2.04 Å (5 O)", "Bader_charge_e": 0.62}], "trapped_electrons": {"of_the_highest_filled_level": "Ga with 3 O has 17% (and gains 0.71 e), Ga with 3 O has 15% (and gains 0.54 e)", "closest_of_those_metals": "Ga–Ga at 2.58 Å, against 3.42 in the perfect film"}, "from_the_chosen_site_Å": 3.38, "film's_change": {"furthest_move": "O by 2.25 Å", "move_over_0.5_Å": "1 O", "bonds_broken": "2 Ga–O", "bonds_made": "1 Zn–O"}, "atoms_within_3.5_Å_xyz": "H 0.00 0.00 0.00; O -0.69 0.51 -0.49; O 0.98 -1.27 0.52; Zn -0.45 0.28 -2.50; Ga -0.80 2.43 -0.49; Zn 1.56 -1.86 -1.22; Zn -0.29 -2.57 1.02; Ga 1.72 2.15 0.84; Ga -0.02 1.42 2.60; Ga 2.35 -0.76 1.64; O 1.04 2.72 -0.79; O 2.88 0.67 0.58; O -0.09 -0.43 3.15; O 0.49 -1.58 -2.75; O -1.15 -3.11 -0.69", "H's_wavenumbers_cm⁻¹": [3302, 1042, 873], "trapped_electrons'_Kohn–Sham_level_eV": {"r²SCAN": -1.36, "HSE06": -2.19, "DD-PBE0": -3.34, "HISS": -2.88, "HSE06, relaxed": -2.17}, "formation_energy_eV": {"r²SCAN": 0.82, "HSE06": 0.57, "DD-PBE0": 0.09, "HISS": 0.35, "HSE06, relaxed": 0.55}, "of_which_the_images'_correction_in_r²SCAN_eV": 0.13, "to_add_for_a_free_energy_eV": {"for its H, against 0.05 bar of H₂": {"100 °C": 0.44}}, "relaxed_at_+1,_in_r²SCAN_at_the_lower_cutoff": {"over_the_form_given_at_+1_eV": 1.23, "film's_furthest_atom_from_its_first_place_Å": 2.11}}], "level_(+1/−1)_from_the_conduction_edge_eV": {"r²SCAN": 0.38, "HSE06": 0.17, "DD-PBE0": -0.34, "HISS": -0.15, "HSE06, relaxed": 0.15}, "that_level_with_each_form_at_−1_eV": {"searched as H⁻ on metal": {"r²SCAN": 0.38, "HSE06": 0.17, "DD-PBE0": -0.34, "HISS": -0.15, "HSE06, relaxed": 0.15}, "searched as a hydroxyl beside two trapped electrons": {"r²SCAN": 0.41, "HSE06": 0.17, "DD-PBE0": -0.32, "HISS": -0.09, "HSE06, relaxed": 0.15}}, "stable_charge_at_the_conduction_edge,_before_any_hop": {"r²SCAN": "+1", "HSE06": "+1", "DD-PBE0": "−1", "HISS": "−1", "HSE06, relaxed": "+1"}, "those_methods_agree_on_it": false, "repeats": [{"method": "r²SCAN in VASP 6.6.1, with its usual PAW potentials (In_d, Ga_d, Zn, O and H), at 600 eV and at the same k-point and structures. Where a filled level lies within 0.5 eV of the conduction edge, the lower of a singlet and a triplet is taken. A charged cell's PBEsol start warns of BRMIX, as it begins from neutral atoms. The gases, the alignment, the gap and the edge are VASP's own, the last two from a run at Γ alone.", "cell's_gap_eV": 1.8, "formation_energy_by_charge,_with_the_first_form_at_−1_eV": {"+1": 0.03, "−1": 0.76}, "level_(+1/−1)_with_the_first_form_at_−1,_from_the_conduction_edge_eV": 0.36}], "note_on_the_runs": "A run of rough relaxations has up to four, with the time of all and the steps of the longest.", "run_times": ["rough r²SCAN relaxations of a search, in our DFT code, 54 runs (162 to 163 atoms): 149 to 2,283 s each on 4 vCPUs (AMD EPYC, Intel Xeon).", "relaxations with a learned potential, and not DFT, 2 runs (163 atoms): 6 s each on one shared H100.", "r²SCAN relaxation and single point, in our DFT code, 3 runs (163 atoms): 542 to 877 s each on 8 vCPUs (Intel Xeon).", "single points in HSE06, DD-PBE0, HISS, with the search for lower states, in our DFT code, 3 runs (163 atoms): 38 to 59 s each on one H100.", "HSE06 relaxation and single point, in our DFT code, 3 runs (163 atoms): 21 to 23 s each on one H100.", "r²SCAN force constants by finite differences, in our DFT code, 3 runs (163 atoms): 284 to 630 s each on 8 vCPUs (AMD EPYC, Intel Xeon).", "the molecule H₂ in each method, in our DFT code (2 atoms): 50 s on one H200.", "rough r²SCAN relaxations of a search, in our DFT code (162 atoms): 8 s on one H200.", "r²SCAN relaxation and single point, in our DFT code (162 atoms): 11 s on one H200.", "single points in HSE06, DD-PBE0, HISS, with the search for lower states, in our DFT code (162 atoms): 34 s on one H200.", "HSE06 relaxation and single point, in our DFT code (162 atoms): 17 s on one H200.", "single points in r²SCAN, HSE06, DD-PBE0, HISS, with the search for lower states, in our DFT code (162 atoms): 113 s on one H200.", "single points in HSE06, with the search for lower states, in our DFT code (162 atoms): 30 s on one H200."]}